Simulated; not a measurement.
{"material": "amorphous Ti₈₀Zr₂₀ oxide", "nominal_atomic_percent": {"O": 66.67, "Ti": 26.67, "Zr": 6.67}, "how_its_cells_were_made": "The learned potential PET-MAD-S 1.6 cooled 6 melts of about 102 atoms (starting temperature 2900 to 3400 K) at 63 to 74 K/ps, with its pressure corrected to DFT's, to 45% of their starting temperature, and then to 300 K in a few ps. VASP, in r²SCAN+rVV10 without spin, then relaxed each glass's atoms and volume at 0 K. Springs kept the hot anions from pairing. So fast a quench leaves more disorder than a real glass has, and the composition may really crystallise or unmix.", "cell": "Number 1 of 5. One cell's values scatter about the glass's.", "atoms_in_the_cell": {"O": 68, "Ti": 27, "Zr": 7}, "structure": {"method": "A learned potential's quench, last relaxed in r²SCAN+rVV10 by our DFT code.", "cubic_cell_side_angstrom": 10.452, "positions_angstrom": {"O": [[6.68, 4.15, 8.07], [5.22, 7.92, 1.74], [2.01, 9.49, 6.46], [4.4, 10.0, 0.27], [8.67, 4.26, 3.68], [8.5, 6.36, 9.46], [8.99, 3.74, 9.28], [3.06, 6.92, 9.97], [5.51, 4.97, 2.21], [5.37, 9.21, 5.29], [10.09, 1.85, 8.14], [2.59, 6.59, 2.38], [6.16, 1.46, 5.33], [9.99, 10.38, 1.51], [4.79, 6.89, 6.35], [3.21, 4.58, 5.04], [3.06, 1.64, 5.35], [1.97, 0.74, 0.25], [6.21, 4.56, 5.33], [8.01, 8.38, 0.37], [6.76, 9.89, 2.28], [6.14, 3.38, 10.35], [0.53, 2.56, 4.5], [6.77, 2.24, 2.22], [0.69, 5.56, 8.94], [8.17, 4.8, 0.98], [3.9, 8.45, 8.03], [1.87, 6.83, 7.03], [4.39, 0.46, 7.15], [8.37, 6.69, 5.37], [7.54, 9.22, 6.86], [1.99, 1.02, 8.01], [7.79, 9.04, 4.38], [1.62, 9.23, 9.12], [6.07, 8.53, 9.22], [0.29, 7.8, 0.06], [10.01, 7.85, 7.67], [3.98, 1.92, 1.14], [0.14, 5.21, 1.36], [8.38, 2.73, 5.79], [9.93, 4.78, 6.75], [4.75, 3.2, 6.9], [2.24, 1.46, 2.72], [0.51, 5.37, 4.53], [8.78, 1.01, 3.52], [0.9, 10.07, 3.88], [9.29, 10.09, 9.0], [2.12, 9.18, 1.78], [3.0, 8.01, 4.46], [7.1, 0.38, 10.43], [7.33, 1.5, 7.72], [5.71, 5.96, 9.94], [0.27, 2.51, 1.82], [6.03, 7.1, 4.17], [3.89, 2.2, 9.0], [4.53, 2.85, 3.44], [6.84, 6.91, 7.55], [0.23, 7.88, 5.07], [8.75, 1.99, 0.46], [9.84, 0.2, 5.96], [3.73, 4.24, 0.32], [2.21, 3.97, 2.47], [1.8, 3.52, 7.31], [8.1, 6.87, 2.71], [4.34, 10.24, 3.32], [4.18, 5.29, 8.06], [0.98, 3.32, 10.1], [0.07, 7.45, 2.69]], "Ti": [[3.4, 0.19, 1.78], [8.54, 1.4, 9.09], [6.3, 9.27, 0.44], [4.54, 4.98, 6.14], [7.9, 0.92, 1.78], [1.46, 7.17, 9.12], [3.04, 8.1, 6.3], [7.4, 4.86, 9.68], [6.69, 7.79, 5.9], [4.74, 3.8, 9.16], [2.12, 2.63, 0.97], [9.77, 3.83, 5.02], [5.3, 3.12, 1.63], [4.63, 0.5, 5.36], [0.28, 3.84, 8.28], [3.06, 2.25, 7.18], [0.8, 9.65, 0.51], [9.08, 7.76, 4.08], [0.22, 1.18, 3.25], [1.21, 5.52, 2.82], [5.09, 7.01, 8.37], [2.92, 2.99, 3.99], [9.75, 3.59, 0.65], [1.54, 8.44, 3.5], [6.75, 2.99, 6.63], [0.1, 6.59, 6.41], [5.71, 8.79, 3.33]], "Zr": [[6.99, 5.33, 3.55], [8.15, 8.25, 8.69], [0.41, 10.31, 7.58], [9.17, 6.76, 0.99], [3.45, 10.32, 8.92], [4.13, 6.2, 1.08], [8.01, 0.41, 5.53]]}}, "density": {"method": "The volume that VASP's r²SCAN+rVV10 gave after the learned potential's quench.", "known_error": "It was 4% from the measured density (root mean square) in 45 oxide glasses and dense films.", "g_per_cm3": 4.39}, "thermal_conductivity": {"method": "Calculated by the harmonic theory of Allen and Feldman, in r²SCAN+rVV10 without spin, by our plane-wave PAW DFT code. That relaxed the cell's atoms again at its volume, to 0.003 eV/Å, and found its force constants by perturbation theory, at 500 eV and Γ. They were interpolated to 4×4×4 wavevectors, with the long-ranged forces of the Born charges. A mode's diffusivity sums its couplings to the others by the heat flux, and we gave that sum's delta function a Gaussian's standard deviation of 1.2 meV, which is four spacings of the lower half of the modes. The modes have Bose–Einstein statistics, and the structure is frozen at every temperature. Anharmonicity, the long free paths of sound waves, any electrons' heat and a film's interfaces are left out.", "known_error": "It usually reads low, and it failed its check on films. For about 55 bulk oxide glasses at room temperature, it gave a median 0.8 of the measured value, and 0.65 to 1.1 for eight in ten. About a quarter of those were measured as diffusivities, which we multiplied by our own heat capacities. For 19 oxide and nitride films the median was 0.8 too, but that range was 0.5 to 1.6, and it predicted the changes between one laboratory's films no better than assuming none. In–Zn and In–Ga–Zn oxides read 0.45 to 0.75, and no oxide of Hf or Zr could be checked. Other temperatures are nearly unchecked, and the cold values can be much lower still, as Si₃N₄'s was at 100 K.", "cautions": ["Some of these results are doubtful; see the notes after them."], "at_300_k_w_per_m_k": 1.21, "along_x_y_and_z_at_300_k_w_per_m_k": [1.21, 1.21, 1.22], "by_temperature_w_per_m_k": {"100 K": 0.54, "150 K": 0.795, "200 K": 0.982, "250 K": 1.12, "300 K": 1.21, "400 K": 1.33, "500 K": 1.4, "600 K": 1.44}, "notes_on_the_results": {"cautions": ["In this cell, some interpolated modes away from Γ are imaginary, and are left out."]}}, "dielectric_response": {"method": "Perturbation theory in r²SCAN+rVV10 by our DFT code, on a shifted 2×2×2 mesh, with the ions' part from the harmonic modes at Γ. One soft mode can dominate that part in a cell.", "known_error": "These weren't themselves checked against measurements. In 356 oxide cells both constants were a median 2% above those of a method in VASP, whose static constant erred by about 25% against measured oxides. That one was 1.6 to 1.8 times too high for five of nine films with much La or Zr, and only 0.4 to 0.6 of the four highest measured constants, those of Nb₂O₅, SrTa₂O₆, LaLuO₃ and a bismuth borate.", "electronic_dielectric_constant": 5.61, "static_dielectric_constant": 41.0, "mean_born_charges_e": {"O": -2.68, "Ti": 5.26, "Zr": 5.71}}, "notes_on_the_results": {"remarks": ["One melt gave no relaxation. The relaxation stalled."]}, "run_times": ["r²SCAN+rVV10 relaxation, perturbation theory with a field and Allen–Feldman sums in our DFT code (102 atoms): 524 s on 16 vCPUs (AMD EPYC)."]}